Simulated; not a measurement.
{"formula": "Pd8Al2Sn", "space_group": "Immm", "property": "optical response and colour of a metal", "method": {"name": "r²SCAN", "program": "dft", "known_error": "In our tests on 21 metals, its reflectance near 633 nm missed the measured one by 4 percentage points in the median, but by 19 to 28 in copper, TiN and AuAl₂, and in an earlier test by 38 in VN."}, "notes": ["The spectrum is that of independent particles, without local fields or spin–orbit coupling. The free electrons' damping isn't calculated, but taken as 0.1 eV. The transitions between bands are smeared by 0.1 eV, and their lifetimes, which would smooth peaks and dips, are left out.", "A reflectance is a flat surface's at normal incidence, and the colour is that of its mirror reflection in daylight. They and ε are means over polarisations. The film is free-standing and has that mean ε, and the sunlight is AM1.5G. The sphere is far smaller than the wavelength, and a value for a range is a mean over photon energy.", "The lowest plasmon is taken as the first energy at which ε₁ rises through zero with an ε₂ under 2, or under 5 if that zero is sharp."], "values": {"unscreened_plasma_energy_of_free_electrons_eV": 5.16, "least_unscreened_plasma_energy_over_polarisations_eV": 4.87, "polarisation_of_plasmon_and_onset": "along b", "lowest_plasmon_eV": null, "interband_onset_eV": null, "reflectance_percent": {"450 nm": 60, "550 nm": 64, "633 nm": 64, "650 nm": 63}, "permittivity_at_633_nm": {"ε1": -7.9, "ε2": 21}, "interband_ε2": {"0.5 eV": 54, "0.75 eV": 37, "1 eV": 34, "1.25 eV": 32, "1.5 eV": 26, "2 eV": 21, "3 eV": 8.8, "5 eV": 5.0}, "plasmonic_quality_−ε1/ε2_at_633_nm": 0.37, "colour_CIELAB": {"L*": 84, "a*": -1, "b*": 3, "C*": 4}, "sunlight_absorbed_by_an_opaque_piece_percent": 34, "daylight_through_a_10_nm_film_percent": 23, "width_of_hyperbolic_range_eV": 0.0, "absorption_of_a_small_sphere_in_water_um2_per_um3": {"400 to 700 nm": 19, "700 to 1350 nm": 4.5}, "mean_interband_ε2_from_800_to_2500_nm": 35}, "structure": {"cell": {"a": 4.077, "b": 6.897, "c": 12.068}, "sites": [["Pd", "4g", 0, 0.3057, 0], ["Pd", "4i", 0, 0, 0.1512], ["Pd", "8l", 0, 0.2202, 0.3373], ["Al", "4j", 0.5, 0, 0.3117], ["Sn", "2b", 0, 0.5, 0.5]], "relaxed_in": "r²SCAN", "starting_structure": "a calculated one from the Alexandria database"}, "ground_state": {"method": "r²SCAN", "program": "dft", "energy_above_hull_meV_per_atom": 45, "magnetic_order": "none"}, "notes_on_the_results": {"notes": ["The free electrons' plasma energy is 5.16 eV (5.0 along a, 5.5 along b and 4.9 along c). The plasmon is given for light polarised along b, where the crystal conducts best. That polarisation's ε₁ first rises through zero at 4.62 eV, but with an ε₂ of 4.7 that is too damped to count as a plasmon. With such a loss a zero counts only if its width is under a fifth of its energy, and this one's width is more than that energy. That polarisation has no plasmon up to 24 eV.", "For light polarised along b, the ε₂ of the transitions between bands is already over 1 at 0.3 eV, the lowest energy that is looked at, so no onset is given.", "At 633 nm, depending on the polarisation, it reflects 60% along a, 67% along b and 64% along c, a contrast of 6 points by the unrounded values.", "The absorption of a small sphere of it in water has no strong, clear peak between 0.5 and 5 eV, but rises to 68 μm² per μm³ by 5 eV. The sphere's plasmon needs ε₁ near −3.5 and a small ε₂.", "From 5.93 eV to 6.70 eV, ε₁ is negative for one polarisation and positive for another, and that is the widest of several such stretches. But to count as hyperbolic it has to be larger in size than ε₂ in both, and no such range is 0.05 eV wide. Within that stretch it comes nearest at 6.32 eV, where ε is −0.22 + 4.4i along a, 0.27 + 4.1i along b and 0.28 + 4.3i along c."]}, "run_times": {"this_property": ["r²SCAN single point with independent-particle optics (11 atoms, 432 k-points, 176 bands, k·p interpolation between the k-points): 6.2 min on 4 vCPUs (Intel Xeon)."]}}